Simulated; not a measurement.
{"material": "amorphous Zr₀.₆Sc₀.₄O₁.₈ on 4H-SiC", "family": "amorphous insulators on GaN and silicon carbide", "design": {"channel": "4H-SiC", "host": "Zr", "guest": "Sc", "share": 0.4, "nitrogen": 0}, "what": "one cell of amorphous Zr₀.₆Sc₀.₄O₁.₈", "formula": "Sc14Zr21O63", "method": "Quenched from the melt with the learned potential PET-MAD, which also gave the vibrations, and relaxed with its cell in r²SCAN (our DFT code). The gap with vibrations is from one snapshot, so its difference from the gap at rest is noisy. A gap is at Γ. It passes over one filled level for every 20 anions, and up to as many empty ones that are spread over fewer than ten atoms. The optical permittivity is from r²SCAN in VASP.", "check_against_measurements": {"summary": "Barriers for holes were compared with 18 photoemission values from three groups, mostly of simple oxides on GaN. A change of insulator within one group's values was 0.63 eV off, against 1.03 eV for predicting no change, but among the metal oxides alone it was hardly better than predicting no change. Barriers for electrons failed the same check (1.6 eV off, no better than no change), and oxynitrides, the interface's own dipole and the other properties are unchecked.", "properties": {"barrier for holes": {"bar": "missed, with an error in a change of 0.63 eV, where 0.5 was allowed and predicting no change gives 1.03", "least_change_taken_as_resolved": "0.65 eV"}}, "failed": {"barrier for electrons": "an error in a change of 1.63 eV, against a bar of 0.50 and 1.60 for predicting no change"}}, "known_limit": "Against 12 measured cases on GaN and SiC, ten of this method's conduction edges were within about 0.8 eV, as often high as low. MgO's was about 3 eV too low, and that of an oxide of Al and Ti 1.5 eV too high. So a change in the barrier for electrons between insulators was no better than predicting none.", "caveats": ["By our own rule, a cell is partly crystallised if its cations' strongest Bragg peak is over half a perfect crystal's. Glassy ones have 0.15 to 0.4 of it, and some lie between.", "The hybrid's gaps of these glasses can miss those of real films by about 2 eV either way. Silica's is 9.9 eV against a measured 8.9 (Afanas'ev and Stesmans, 2000), and MgO's barriers on GaN are 2.3 eV for holes and 0.1 for electrons, against a measured 1.2 and 2.8 (Supardan and colleagues, 2019)."], "quench_ps": 14.1, "partly_crystallised": false, "density_g_cm3": 4.516, "optical_permittivity_zz": 4.21, "gap_ev": {"r2scan": 4.256, "hse06": 5.359, "dielectric_dependent_pbe0": 6.004, "dielectric_dependent_pbe0_with_vibrations": 5.835}, "cations": {"Sc": {"anions_around": 5.857, "median_bond_angstrom": 2.102}, "Zr": {"anions_around": 6.048, "median_bond_angstrom": 2.097}}, "largest_force_left_ev_angstrom": 0.034, "structure_from_learned_potential": {"lattice_angstrom": [[10.937, 0.0, 0.0], [0.0, 10.937, 0.0], [0.0, 0.0, 10.937]], "sites_fractional": [["Sc", 0.3994, 0.7572, 0.7647], ["O", 0.0998, 0.0743, 0.1845], ["O", 0.0866, 0.0764, 0.923], ["O", 0.0624, 0.7978, 0.1147], ["Sc", 0.1517, 0.8978, 0.2489], ["Zr", 0.5259, 0.9778, 0.5423], ["Zr", 0.5312, 0.4748, 0.782], ["Zr", 0.5656, 0.1551, 0.2873], ["O", 0.942, 0.5039, 0.0169], ["O", 0.6315, 0.0986, 0.631], ["O", 0.7786, 0.1885, 0.9528], ["Zr", 0.6974, 0.8062, 0.7507], ["O", 0.869, 0.4631, 0.7815], ["O", 0.2298, 0.4017, 0.824], ["O", 0.9436, 0.6384, 0.2668], ["Zr", 0.9126, 0.0874, 0.2349], ["Zr", 0.8395, 0.267, 0.7967], ["O", 0.1752, 0.5932, 0.9657], ["Sc", 0.5738, 0.6978, 0.0005], ["Zr", 0.5744, 0.8193, 0.2727], ["O", 0.1683, 0.7624, 0.3828], ["O", 0.3905, 0.4868, 0.1614], ["O", 0.6525, 0.2866, 0.3964], ["O", 0.2296, 0.7655, 0.6681], ["Zr", 0.8646, 0.8145, 0.4571], ["Sc", 0.7028, 0.0193, 0.02], ["O", 0.5493, 0.0995, 0.9674], ["O", 0.9272, 0.4557, 0.4695], ["Zr", 0.4177, 0.9704, 0.0059], ["Sc", 0.7867, 0.5615, 0.9261], ["Sc", 0.2918, 0.1544, 0.4768], ["O", 0.7534, 0.8019, 0.2976], ["O", 0.2381, 0.5171, 0.4772], ["O", 0.4733, 0.7719, 0.4179], ["Sc", 0.8336, 0.309, 0.4041], ["Sc", 0.5969, 0.28, 0.5774], ["O", 0.2062, 0.3195, 0.052], ["Zr", 0.5987, 0.4709, 0.2167], ["O", 0.3077, 0.8715, 0.8825], ["O", 0.7987, 0.2736, 0.6023], ["Sc", 0.0419, 0.7361, 0.6936], ["O", 0.5682, 0.6563, 0.1838], ["O", 0.473, 0.1609, 0.465], ["O", 0.3469, 0.991, 0.5837], ["O", 0.6502, 0.4855, 0.0214], ["Zr", 0.8846, 0.7793, 0.1599], ["Zr", 0.2663, 0.4296, 0.6374], ["O", 0.9391, 0.2763, 0.2425], ["O", 0.0437, 0.8191, 0.8631], ["O", 0.126, 0.4825, 0.2631], ["O", 0.7245, 0.0988, 0.1958], ["O", 0.4497, 0.3667, 0.9161], ["Zr", 0.5384, 0.6235, 0.5146], ["O", 0.6563, 0.3349, 0.8025], ["Zr", 0.0559, 0.4756, 0.8587], ["Sc", 0.0795, 0.592, 0.4076], ["O", 0.4412, 0.3589, 0.6542], ["O", 0.7718, 0.7169, 0.0259], ["O", 0.3066, 0.1162, 0.9891], ["O", 0.5379, 0.8356, 0.8792], ["O", 0.9563, 0.9067, 0.3077], ["O", 0.2915, 0.8628, 0.119], ["O", 0.6479, 0.4809, 0.6081], ["O", 0.025, 0.8921, 0.5762], ["O", 0.5579, 0.2972, 0.1611], ["Zr", 0.2527, 0.172, 0.1639], ["O", 0.4134, 0.0798, 0.1983], ["Sc", 0.816, 0.0826, 0.5869], ["Sc", 0.1883, 0.2183, 0.8888], ["O", 0.7632, 0.9344, 0.858], ["Sc", 0.603, 0.2762, 0.9773], ["O", 0.421, 0.613, 0.9094], ["Zr", 0.2021, 0.8777, 0.5232], ["O", 0.8707, 0.1186, 0.4144], ["O", 0.2098, 0.0122, 0.3899], ["O", 0.0899, 0.5515, 0.6975], ["Zr", 0.1859, 0.7771, 0.9835], ["O", 0.4956, 0.5031, 0.3818], ["O", 0.288, 0.2692, 0.3215], ["Zr", 0.9507, 0.9789, 0.8869], ["O", 0.961, 0.6762, 0.5271], ["O", 0.8828, 0.9637, 0.0717], ["O", 0.8548, 0.6987, 0.7367], ["O", 0.7623, 0.9022, 0.5814], ["O", 0.7237, 0.6744, 0.5091], ["O", 0.0176, 0.2982, 0.8548], ["O", 0.2116, 0.2668, 0.5946], ["Sc", 0.3052, 0.4494, 0.3185], ["O", 0.5943, 0.9824, 0.372], ["O", 0.6444, 0.6298, 0.8198], ["Zr", 0.3216, 0.4689, 0.9982], ["O", 0.569, 0.8895, 0.1016], ["O", 0.907, 0.0977, 0.7422], ["Zr", 0.9536, 0.4601, 0.1952], ["O", 0.4247, 0.5911, 0.6628], ["O", 0.5384, 0.8117, 0.6442], ["Zr", 0.8319, 0.5425, 0.603], ["O", 0.7756, 0.4532, 0.2597]]}, "structure_after_r2scan": {"lattice_angstrom": [[10.908, -0.024, -0.011], [-0.024, 10.934, -0.026], [-0.011, -0.026, 10.955]], "sites_fractional": [["Sc", 0.3996, 0.756, 0.7656], ["O", 0.1011, 0.0726, 0.1859], ["O", 0.0829, 0.0826, 0.9275], ["O", 0.0619, 0.7974, 0.1151], ["Sc", 0.1524, 0.8963, 0.2505], ["Zr", 0.5257, 0.9775, 0.541], ["Zr", 0.531, 0.474, 0.7822], ["Zr", 0.5656, 0.1555, 0.287], ["O", 0.9411, 0.5001, 0.0159], ["O", 0.6312, 0.0989, 0.6301], ["O", 0.7788, 0.1891, 0.9529], ["Zr", 0.6974, 0.8064, 0.7508], ["O", 0.8696, 0.4647, 0.7807], ["O", 0.2307, 0.4029, 0.8242], ["O", 0.9439, 0.6374, 0.2665], ["Zr", 0.9138, 0.0872, 0.2357], ["Zr", 0.8402, 0.267, 0.7967], ["O", 0.175, 0.5929, 0.9665], ["Sc", 0.5744, 0.6977, 0.0008], ["Zr", 0.5727, 0.8199, 0.2725], ["O", 0.1691, 0.7623, 0.3841], ["O", 0.3907, 0.4841, 0.1607], ["O", 0.6543, 0.2859, 0.3971], ["O", 0.2311, 0.7665, 0.6675], ["Zr", 0.8635, 0.814, 0.4575], ["Sc", 0.7029, 0.0186, 0.0205], ["O", 0.5497, 0.0984, 0.9663], ["O", 0.9267, 0.4561, 0.4706], ["Zr", 0.4172, 0.9703, 0.0064], ["Sc", 0.786, 0.5599, 0.927], ["Sc", 0.2907, 0.1557, 0.4768], ["O", 0.7516, 0.8004, 0.2982], ["O", 0.2369, 0.5159, 0.4766], ["O", 0.4745, 0.7734, 0.4198], ["Sc", 0.8357, 0.3083, 0.405], ["Sc", 0.595, 0.2795, 0.5761], ["O", 0.2052, 0.3191, 0.0497], ["Zr", 0.5977, 0.4717, 0.2157], ["O", 0.3076, 0.8706, 0.8836], ["O", 0.7993, 0.2731, 0.6034], ["Sc", 0.043, 0.7378, 0.6934], ["O", 0.5653, 0.657, 0.1832], ["O", 0.473, 0.1607, 0.464], ["O", 0.3471, 0.9939, 0.5847], ["O", 0.6475, 0.4874, 0.0212], ["Zr", 0.8841, 0.779, 0.1616], ["Zr", 0.2646, 0.4319, 0.6377], ["O", 0.9399, 0.2758, 0.2438], ["O", 0.0459, 0.8212, 0.8628], ["O", 0.1258, 0.4819, 0.2623], ["O", 0.7249, 0.0987, 0.1963], ["O", 0.4492, 0.3652, 0.9156], ["Zr", 0.538, 0.6232, 0.5156], ["O", 0.658, 0.3368, 0.8037], ["Zr", 0.0558, 0.476, 0.858], ["Sc", 0.0793, 0.5927, 0.4068], ["O", 0.4403, 0.3578, 0.6549], ["O", 0.7724, 0.7158, 0.0262], ["O", 0.3063, 0.1157, 0.9861], ["O", 0.5388, 0.8347, 0.8794], ["O", 0.9561, 0.9052, 0.3081], ["O", 0.2917, 0.8627, 0.1198], ["O", 0.6465, 0.481, 0.6079], ["O", 0.0264, 0.8918, 0.5778], ["O", 0.5593, 0.2968, 0.1604], ["Zr", 0.2524, 0.1723, 0.161], ["O", 0.4135, 0.0801, 0.1949], ["Sc", 0.817, 0.0837, 0.5868], ["Sc", 0.1901, 0.2187, 0.8861], ["O", 0.7641, 0.9333, 0.8596], ["Sc", 0.6024, 0.275, 0.9767], ["O", 0.4215, 0.6126, 0.9095], ["Zr", 0.2031, 0.8791, 0.5243], ["O", 0.8732, 0.1184, 0.4153], ["O", 0.2095, 0.012, 0.3911], ["O", 0.0915, 0.5526, 0.6975], ["Zr", 0.1857, 0.7767, 0.9848], ["O", 0.4961, 0.5041, 0.3817], ["O", 0.2898, 0.2679, 0.3198], ["Zr", 0.9511, 0.9796, 0.8887], ["O", 0.9607, 0.6761, 0.5266], ["O", 0.8828, 0.9633, 0.0726], ["O", 0.8553, 0.7002, 0.7349], ["O", 0.7621, 0.9031, 0.581], ["O", 0.7233, 0.6746, 0.5098], ["O", 0.0191, 0.2989, 0.8507], ["O", 0.21, 0.2684, 0.595], ["Sc", 0.3041, 0.4485, 0.3176], ["O", 0.5929, 0.9832, 0.3703], ["O", 0.6451, 0.6296, 0.8192], ["Zr", 0.322, 0.4688, 0.9971], ["O", 0.5699, 0.8898, 0.1014], ["O", 0.9058, 0.097, 0.7437], ["Zr", 0.9529, 0.4588, 0.1941], ["O", 0.4227, 0.5901, 0.6626], ["O", 0.5378, 0.8114, 0.645], ["Zr", 0.8312, 0.5435, 0.6037], ["O", 0.7752, 0.4532, 0.2582]]}, "run_times": ["r²SCAN and HSE06 on the channel's crystal in our DFT code (8 atoms): 8 s on 16 vCPUs (Intel Xeon).", "melt, quench and vibrations of the glass with PET-MAD, 6 runs (98 atoms): 1,811 to 2,428 s each on 4 vCPUs (AMD EPYC).", "r²SCAN relaxation of the glass in our DFT code, 6 runs (98 atoms): 125 to 551 s each on 16 vCPUs (AMD EPYC, Intel Xeon).", "levels of the glass in our DFT code, once with HSE06 and twice with dielectric-dependent PBE0, 6 runs (98 atoms): 196 to 336 s each on 16 vCPUs (AMD EPYC, Intel Xeon).", "melt and quench of the insulator on the channel with PET-MAD, 10 runs (278 atoms): 1,213 to 1,682 s each on 16 vCPUs (AMD EPYC).", "r²SCAN relaxation of the stack in our DFT code, 10 runs (374 atoms): 257 to 513 s each on 16 vCPUs (Intel Xeon)."]}